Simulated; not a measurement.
{"formula": "C12H24CaCl2N6O7", "space_group": "C2", "property": "lattice thermal conductivity", "of": {"temperature_K": 300}, "method": {"name": "the phonons' Boltzmann equation with three-phonon, four-phonon and isotope scattering, and wave-like tunnelling between branches, on forces from r²SCAN+rVV10", "program": "The DFT code, phono3py 4.13 and FourPhonon 1.3, with our own scripts for the force constants", "known_error": "In our tests near 300 K, some in PBEsol, crystals that were too anharmonic for this method or had imaginary modes came out at 0.3 to 4 times the measured value."}, "notes": ["An element's sites are numbered in the order in which the structure lists them.", "Wavevectors q are in the reciprocal axes of the conventional cell.", "The remaining notes are on the crystal's structure and ground state.", "The gap in r²SCAN+rVV10 is typically 20 to 30% too narrow, by our tests."], "caution": "Some of these results are doubtful; see the notes after them.", "structure": {"cell": {"a": 20.561, "b": 5.013, "c": 10.651, "beta": 115.81}, "sites": [["Ca", "2a", 0, 0.0121, 0], ["C", "4c", 0.0766, 0.517, 0.9199], ["C", "4c", 0.1001, 0.3854, 0.8168], ["C", "4c", 0.1806, 0.3201, 0.8939], ["C", "4c", 0.2122, 0.1959, 0.8061], ["C", "4c", 0.2255, 0.9084, 0.6684], ["C", "4c", 0.2278, 0.7715, 0.21], ["O", "2b", 0, 0.9851, 0.5], ["O", "4c", 0.064, 0.763, 0.9063], ["O", "4c", 0.0743, 0.3689, 0.0126], ["O", "4c", 0.0872, 0.9511, 0.2351], ["N", "4c", 0.0858, 0.5665, 0.6979], ["N", "4c", 0.1836, 0.9678, 0.7298], ["N", "4c", 0.2205, 0.5866, 0.2977], ["H", "4c", 0.0324, 0.1024, 0.4816], ["H", "4c", 0.0339, 0.6364, 0.6564], ["H", "4c", 0.0692, 0.2021, 0.7764], ["H", "4c", 0.0779, 0.8033, 0.2846], ["H", "4c", 0.0941, 0.1069, 0.2951], ["H", "4c", 0.0928, 0.4735, 0.6183], ["H", "4c", 0.1208, 0.7352, 0.7238], ["H", "4c", 0.1793, 0.5769, 0.3261], ["H", "4c", 0.1856, 0.1873, 0.9791], ["H", "4c", 0.1898, 0.9322, 0.1671], ["H", "4c", 0.2101, 0.5024, 0.9412], ["H", "4c", 0.2182, 0.7405, 0.6002], ["Cl", "4c", 0.0919, 0.4408, 0.4113]], "relaxed_in": "r²SCAN+rVV10", "starting_structure": "a measured one from the Crystallography Open Database"}, "values": {"conductivity_W_per_m_K": null}, "ground_state": {"method": "r²SCAN+rVV10", "program": "dft", "energy_above_hull_meV_per_atom": 126, "magnetic_order": "none"}, "notes_on_the_results": {"notes": ["The conductivity isn't settled, since at 300 K the calculated widths of its phonons are on average 56.2% of their frequencies, counting none as over 100%, and we trust this perturbation theory only up to 8%. Without four-phonon scattering, whose calculated rates are unsure once they are so high, the mean width would be 9.7%. The fitted force constants give no imaginary phonon.", "Much of the heat would pass by tunnelling between modes, which this method overestimates in a crystal of weakly bound layers, chains or molecules. The solution itself came to 4.07 W/(m K), as a mean over directions. That and the figures below may be far off, and count as no values. In our tests, crystals that were too anharmonic mostly came out at 0.4 to 0.9 times their measured conductivities, but CuI at 4 times. The force constants were fitted to the forces in 142 randomly displaced supercells, with Born charges found by perturbation theory with r²SCAN.", "By direction, the solution came to 3.52 W/(m K) along a, 5.82 along b and 3.18 along c, and its principal values are 2.79, 3.60 and 5.82. The lowest lies 18° from the normal to a and b. The lowest isn't settled, since much of it is tunnelling between modes, which this method overestimates across weakly bound layers or chains. The middle principal value, 3.60, may be too high, since 99% of it is tunnelling between modes, which this method overestimates across weakly bound chains or molecules.", "The heat capacity is 1.78 MJ/(m³ K). In displacements as large as classical thermal motion's, the cubic forces are 13% of the harmonic ones. The strongest bonds set that figure, which says little of a loosely held atom. Over all the modes, most of which carry little heat, the phonons' widths are on average 56.2% of their frequencies, and would be 9.7% without four-phonon scattering. Four-phonon collisions make 67% of the scattering of those that carry the heat.", "Half of the heat is carried by phonons below 43 cm⁻¹, and nine tenths below 238, in a spectrum that reaches 3691 and whose widest gap runs from 1685 to 2656. Half is carried by free paths of over 0.19 nm, in modes that hold 1.7% of the heat capacity. Half is carried by phonons that are faster than 1.2 km/s, and half by those that live longer than 0.21 ps. These medians follow whichever modes still carry the heat, so more scattering can raise them.", "By frequency, in steps of 50 cm⁻¹ from zero, the shares of the heat are 54, 17, 8, 6, 4 and 5%, with 5% above 300. By branch, counted from the lowest at each wavevector, the first 6 carry 6, 30, 15, 5, 1 and 3%, and the other 150 together 41%.", "These are the 8 modes with the largest shares of the heat on this mesh of 90 wavevectors, each with its number of equivalent wavevectors, its frequency, speed and lifetime, and their joint share: branch 2 at q = (1/3, 0, −1/3), ×2, 26 cm⁻¹, 2.4 km/s, 0.73 ps, 7.8%; branch 2 at q = (1/3, 0, 0), ×2, 13 cm⁻¹, 2.2 km/s, 1.9 ps, 7.4%; branch 3 at q = (1/3, 0, 0), ×2, 25 cm⁻¹, 4.2 km/s, 0.48 ps, 6.6%; branch 2 at q = (0, 0, 1/3), ×2, 23 cm⁻¹, 1.9 km/s, 0.62 ps, 3.5%; branch 2 at q = (1/3, 0, 1/3), ×2, 26 cm⁻¹, 1.4 km/s, 1.1 ps, 2.3%; branch 2 at q = (2/3, 1/5, −1/3), ×4, 38 cm⁻¹, 1.6 km/s, 0.27 ps, 2.0%; branch 3 at q = (1/3, 1/5, 1/3), ×4, 38 cm⁻¹, 1.6 km/s, 0.29 ps, 1.9%; branch 2 at q = (1/3, 1/5, −1/3), ×4, 31 cm⁻¹, 1.1 km/s, 0.33 ps, 1.4%. The modes nearest Γ also stand for the longer waves that the mesh misses, so their shares, and those of the lowest frequencies, depend on the mesh. The four-phonon rates are sampled at random, so the lifetime and share of a mode that is scattered mostly that way can be far off.", "It would be 3% higher without four-phonon scattering, the same with one isotope of each element, and the same by relaxation times, which treat every collision as resisting the flow. Tunnelling between modes gives 100% of it, or 4.1 W/(m K), which is left out of the shares of the heat above. In grains of 100 nm, whose walls scatter every phonon, it is 4.07 W/(m K), or 100% as much. That includes 4.1 W/(m K) of tunnelling, which was calculated again with the walls' scattering added to the modes' widths. Of the heat in those grains, tunnelling aside, half is carried below 43 cm⁻¹ and nine tenths below 238, and the lowest three branches carry 50%. Tunnelling isn't calculated again for the mean values without four-phonon scattering and with one isotope of each element, but is held at 4.1 W/(m K).", "By the fitted force constants, the lowest optical mode at Γ is 23 cm⁻¹, with 45% of its kinetic energy on O (28% on O3 and 12% on O2), 25% on C and 14% on N (10% on N3); and the lowest mode of the waves that double the cell, at q = (1/2, 1/2, 0), is 18 cm⁻¹, with 44% of its kinetic energy on C (17% on C5 and 12% on C3), 30% on N (18% on N2) and 15% on H. Under 40 cm⁻¹ the fit can be off by tens of cm⁻¹, and can hide a weak instability. A mode can be low because its atoms are heavy, so these shares needn't show which atom is held most loosely.", "At 300 K its phonons are strongly damped. Heat then also shifts their frequencies, which is left out, and can change the value by a third or more. The widths and the four-phonon share may be too high, and the conductivity too low, since the crystal has stiff bonds, with phonons up to 3691 cm⁻¹, and where such bonds swing, as in a molecular ion, this method can overstate four-phonon scattering. Hydrogen's zero-point motion is large, and its effect on the force constants is left out. In our test, r²SCAN gave LiH 1.5 times its measured conductivity, and NaH 3 times a pressed pellet's.", "In its harmonic spectrum, by frozen waves, a mode at Γ or on the zone's boundary is too soft, beside the calculation's noise, to be sure of its frequency or that it's real."]}, "run_times": {"this_property": ["Drawing of randomly displaced supercells: 22 s on 4 vCPUs (AMD EPYC).", "r²SCAN+rVV10 single point, 146 runs: from 7 s (156 atoms, 2 k-points) to 84 s (260 atoms, 6 k-points) on 16 vCPUs (Intel Xeon), summing to 54 min.", "r²SCAN DFPT permittivity and Born charges with their ground state (52 atoms, 24 k-points, further k-points of its own for the field's response): 36 s on 16 vCPUs (Intel Xeon).", "phono3py and FourPhonon, phonon Boltzmann transport with three-phonon scattering and randomly sampled four-phonon processes, after a fit of force constants to given forces (52 atoms, 90 three-phonon q-points): 1.9 h on 16 vCPUs (AMD EPYC).", "Together these used 45 vCPU-hours."]}}